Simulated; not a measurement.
{"property": "adsorption energy", "adsorbate": "CoCp(CO)2", "adsorbate_name": "dicarbonyl(cyclopentadienyl)cobalt", "adsorbate_formula": "C7H5CoO2", "surface": "bare Al(111)", "series": ["Adsorption of CoCp(CO)2 on the close-packed faces of bare metals, changing the metal"], "definition": "The energy of the slab with one adsorbate, less those of the relaxed clean slab and the free adsorbate, so that a negative one means binding. It has no zero-point, thermal or spin–orbit term.", "method": "Plane-wave PAW DFT, with a dipole correction and Gaussian smearing of 0.2 eV, extrapolated to none. r²SCAN+rVV10 relaxed the slabs at a cutoff of 570 eV with a shifted 2×2 mesh, and their energies are single points with a Γ-centred 3×3 mesh. rev-vdW-DF2 and vdW-DF2 each relaxed the lowest structure and its references again, with no search of its own (so a looser form may be lower in it) and with the slab scaled to its own lattice, at 510 eV (570 for vdW-DF2). The free adsorbate is in a box, at Γ with 0.01 eV of smearing, relaxed from a conformer that the learned potential OrbMol chose. The DFT code's cutoffs are the middle of a smooth edge, and its single points have its search for lower electronic states. The slab's runs have no spin, and that with the adsorbate was tested for a magnetic state.", "slab": "The slab was cut from the bulk crystal, with 4 atomic layers. The lowest 2 are held at the bulk's places. Its cell has 64 Al, and one adsorbate on one side, which is 0.91 per nm².", "search": "The learned potential PET-MAD with D3 and another learned potential proposed poses from 240 starts and 48 further moves. DFT took a few steps in 14 trials, and went on to relax 2. The search was for the whole molecule, and didn't look for its reactions, whose products may lie much lower. A further search with PET-MAD, from 80 more starts, let the molecule's ligands slip on its metal, and DFT's trials include its best whole poses. Starts were put in contact, so a barrier may lie between the gas and a structure here.", "known_errors": "Against 16 measured energies of NH₃ and small organic molecules on Cu, Ag, Au and Pt, r²SCAN+rVV10 failed our check. It missed them by 0.22 eV on average (31% of their mean), always binding too strongly, and changes between like cases by 0.22 eV (42%). The other methods' errors in the energies were 11% in rev-vdW-DF2, 34% in vdW-DF2 and 55% in RPBE (4 cases). None of those adsorbates had Co. Against the RPA on its own structures, on Cu, Ru, Mo and TiN, r²SCAN+rVV10 bound molecules more strongly by 0.42 eV on average (44%, in 38 cases), and atoms and radicals by 0.45 eV (12%, in 17). rev-vdW-DF2 did so by 21% and 13%. In 70 random cases, two searches that were at least as thorough as this one differed by over 0.05 eV in five (by up to 1.2 eV, or about 50%), and in a sixth only one of them found a minimum with the molecule whole. So a lower structure is missed in a few per cent or more. In 25 cases, 1.3 to 2 times the area moved the energy by 0.02 eV on average (1%), and 0.19 at most. On ten metallic faces two more held layers moved CO's and O's energies by 0.06 eV on average (2%), and by 0.13 at most.", "notes": ["A ligand has slipped or loosened, so that 4 of the molecule's 7 Co–C bonds are still near a normal length."], "doubts": ["Some of these results are doubtful; see the notes after them."], "adsorption_energy_eV": {"r²SCAN+rVV10": -1.32, "rev-vdW-DF2": -1.49, "vdW-DF2": null}, "why_null": {"vdW-DF2": "It didn't keep this form in that functional. It is split into C2CoO2 (bonded to the surface's Al) and C5H5 (bonded to the surface's Al). Within the adsorbate 5 Co–C bonds opened. Within the slab 7 Al–Al bonds opened."}, "agreement": "The 2 functionals agree on the sign. They span 0.17 eV, or 13% of r²SCAN+rVV10's value.", "in_r²SCAN+rVV10": {"geometry": {"about": "A bond here is a distance within 0.4 Å of the sum of two covalent radii, or 0.3 Å with H.", "binding": "Its Co is bonded to 3 Al of the surface; 1 of its C is bonded to 1 Al of the surface. Within the adsorbate 3 Co–C bonds opened.", "bonds_to_the_surface": {"adsorbate Co (which had bonds to 7 C) to surface Al": {"ang": [2.42, 2.46, 2.46], "bond_index_ICOBI": [0.39, 0.33, 0.31]}, "adsorbate C (which had bonds to 2 C, 1 H and 1 Co) to surface Al": {"ang": [2.09], "bond_index_ICOBI": [0.56]}}, "height_of_its_lowest_Co_over_the_outermost_Al_ang": 1.95, "its_most_changed_bonds_free_and_adsorbed_ang": {"Co–C": [[2.052, 3.735], [2.091, 3.323], [2.092, 3.222], [2.063, 2.328]], "C–C": [[1.437, 1.362], [1.415, 1.477], [1.423, 1.464], [1.405, 1.446]], "C–H": [[1.077, 1.094], [1.079, 1.083], [1.078, 1.081], [1.079, 1.081]]}, "largest_move_in_the_slab_but_for_H_ang": {"Al": 0.31}, "shortest_distance_to_its_periodic_images_ang": 4.39}, "parts_of_the_energy_eV": {"straining_the_slab": 0.26, "straining_the_adsorbate": 4.54, "between_its_periodic_images_without_the_slab": -0.01, "joining_the_two_in_those_shapes": -6.11}, "rVV10's_term_within_the_whole_eV": -0.52, "bader_charges_e": {"warning": "Some basins in these runs were ill defined or lay off the nuclei, so these charges are less sure than usual.", "net_on_the_adsorbate's_atoms": -2.23, "at_its_closest_bonds_before_and_after": {"adsorbate Co (which had bonds to 7 C)": [0.67, -0.89], "adsorbate C (which had bonds to 2 C, 1 H and 1 Co)": [-0.09, -0.53], "surface Al": [0.01, 0.71]}}, "dipole_of_the_free_adsorbate_debye": 3.1, "work_function_clean_and_covered_eV": [4.17, 4.25], "other_relaxed_structures": [{"binding": "No atom of it is within bonding distance of the surface, and it has no ordinary hydrogen bond.", "energy_from_the_same_zero_eV": -0.55}], "structure": {"about": "In Å, from the slab's nearest atom, with z along the outward normal.", "cell_ang": [[11.281, 0.0, 0.0], [-5.641, 9.77, 0.0], [0.0, 0.0, 28.0]], "adsorbate": ["Co -0.01 -3.29 1.63", "C -0.08 0.00 2.09", "C -0.63 -1.27 2.60", "C 0.36 -1.89 3.39", "C 1.54 -1.06 3.37", "C 1.27 0.07 2.65", "H -0.72 0.87 2.24", "H -1.69 -1.43 2.72", "H 0.17 -2.64 4.15", "H 2.47 -1.31 3.85", "H 1.96 0.89 2.50", "C -1.35 -4.15 2.32", "O -2.21 -4.75 2.82", "C 1.44 -4.00 2.27", "O 2.36 -4.50 2.76"], "nearest_atoms_of_the_slab": ["Al 0.00 0.00 0.00", "Al -0.02 -4.92 -0.16", "Al 1.45 -2.46 -0.17", "Al -1.46 -2.47 -0.18", "Al 2.82 -0.03 -0.36", "Al -1.42 2.43 -0.43", "Al 2.86 -4.94 -0.44", "Al -2.89 -4.94 -0.45", "Al 1.39 2.43 -0.42", "Al -2.83 -0.02 -0.38"]}}, "as_the_other_functionals_relaxed_it": {"rev-vdW-DF2": {"lattice_longer_by_percent": 1.3, "bond_from_its_Co_to_Al_ang": 2.43}}, "orbital_levels_from_the_vacuum_eV": {"about": "An empty level within 1.2 eV of the vacuum is left out.", "r²SCAN+rVV10": {"free_adsorbate": {"highest_filled": -5.24, "lowest_empty": -2.22}}}, "notes_on_the_results": {"doubts": ["It counts as whole, but has 3 Co–C bonds stretched by over 18%, and so has gone part of the way to a reaction."]}, "runs_below": "They are those on the slab with its adsorbate, and any that ran out of memory. The references' had like inputs, and are left out with their warnings. The first steps were stopped after six on purpose, which the DFT code can call a failure.", "run_times": ["relaxations with a learned potential, and not DFT (79 atoms): 12 s on one shared H100.", "search for poses with the learned potential PET-MAD-S 1.6.0 and D3, 2 runs (79 atoms): 977 to 1,122 s each on 16 vCPUs (AMD EPYC).", "r²SCAN+rVV10 first steps from several poses in the DFT code, 4 runs (79 atoms): 215 to 757 s each on 8 vCPUs (AMD EPYC, Intel Xeon).", "r²SCAN+rVV10 relaxation, 2 runs (79 atoms): 28 to 317 s each on 8 vCPUs (AMD EPYC, Intel Xeon).", "r²SCAN+rVV10 single point, 2 runs (79 atoms): 291 to 544 s each on 8 vCPUs (AMD EPYC, Intel Xeon).", "rev-vdW-DF2 relaxation (79 atoms): 415 s on 8 vCPUs (Intel Xeon).", "rev-vdW-DF2 single point (79 atoms): 58 s on 8 vCPUs (Intel Xeon).", "vdW-DF2 relaxation (79 atoms): 790 s on 8 vCPUs (AMD EPYC).", "vdW-DF2 single point (79 atoms): 133 s on 8 vCPUs (Intel Xeon)."]}